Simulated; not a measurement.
{"formula": "Ca2YTaN4", "space_group": "P2/m", "property": "effective masses", "method": {"name": "r²SCAN without spin–orbit coupling or phonons, as the bare bands' conductivity masses, averaged over each edge's carriers at 300 K", "program": "The DFT code and BoltzTraP2 26.3.1"}, "notes": ["A carrier's mass is the harmonic mean over directions.", "The distance to the next band is the least at one k-point, among the states within 0.1 eV of the edge."], "caution": "Some of these results are doubtful; see the notes after them.", "structure": {"cell": {"a": 5.795, "b": 3.307, "c": 5.896, "beta": 108.96}, "sites": [["Ca", "1a", 0, 0, 0], ["Ca", "1e", 0.5, 0.5, 0], ["Y", "1f", 0, 0.5, 0.5], ["Ta", "1g", 0.5, 0, 0.5], ["N", "2m", 0.27, 0, 0.7143], ["N", "2n", 0.2816, 0.5, 0.2865]], "relaxed_in": "r²SCAN", "starting_structure": "a calculated one from the Alexandria database"}, "values": {"electron_mass_mₑ": 0.3, "electron_masses_by_direction_mₑ": {"along b": 0.19, "along [101]": 0.24, "at 2° from [10−1]": 1.5}, "electron_density_of_states_mass_mₑ": 0.38, "effective_density_of_conduction_states_at_300_K_per_cm3": 5.9e+18, "conduction_bottom_at": "Γ", "distance_to_the_next_conduction_band_eV": 2.43, "hole_mass_mₑ": 0.5, "hole_masses_by_direction_mₑ": {"along b": 0.32, "at 4° from the normal to the bc plane": 0.58, "at 4° from c": 0.93}, "hole_density_of_states_mass_mₑ": 0.52, "effective_density_of_valence_states_at_300_K_per_cm3": 9.4e+18, "valence_top_at": "Γ", "distance_to_the_next_valence_band_eV": 0.11}, "ground_state": {"method": "r²SCAN", "program": "dft", "energy_above_hull_meV_per_atom": 60, "magnetic_order": "none"}, "notes_on_the_results": {"notes": ["The gap of these bands, 0.26 eV, is well under HSE06's with spin–orbit coupling, 0.82, so a light band's mass is probably too light.", "The remaining notes are on the crystal's structure and ground state.", "In r²SCAN, a gap as narrow as this crystal's is often half the real one, or less."], "on_the_method": {"known_error": "These bands' gap is far from HSE06's, which our tests don't cover, and a light band's mass can then be off by a factor of two or more."}}, "run_times": {"this_property": ["r²SCAN single point with band energies (8 atoms, 240 k-points, bands at 144 k-points): 13 s on 4 vCPUs (AMD EPYC).", "r²SCAN single point with band energies, 4 runs (8 atoms, 240 k-points): from 6 s (bands at 258 k-points) to 8 s (bands at 320 k-points) on 16 vCPUs (AMD EPYC), summing to 28 s.", "BoltzTraP2, band interpolation and Boltzmann transport (8 atoms, 4 bands, 585 irreducible k-points): 9 s on 4 vCPUs (AMD EPYC).", "Together these used 8.9 vCPU-minutes."]}}